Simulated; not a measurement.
{"title": "On GaF₃(01-12) at its fivefold site, one Ga atom takes 3 OH in exchange for the surface's halide", "sort": "ligand exchange", "process": "A model of a step in thermal atomic layer etching. Materials and reagents are varied systematically, so this pair needn't be a known or workable etch.", "surface": "GaF₃(01-12) at its fivefold site. The reacting atom is one of the top Ga atoms, chosen for its low coordination. It starts with 5 F as neighbours, of which no F is terminal.", "notation": "Each energy is that of its equation's right side less the left, so it's negative where energy is released. What isn't in square brackets is a gas.", "series": [{"series": "On fluorides and fluorinated surfaces, a metal atom takes 3 OH in exchange for the surface's halide", "what_changes": "the surface", "here": "GaF₃(01-12) at its fivefold site"}, {"series": "On GaF₃(01-12) at its fivefold site, one Ga atom takes 3 of an anionic ligand in exchange for the surface's halide", "what_changes": "the ligand", "here": "OH"}, {"series": "On GaF₃(01-12) at its fivefold site, one Ga atom takes one OH after another", "what_changes": "their number", "here": 3}, {"series": "On fluorides and fluorinated surfaces, a metal atom takes as many OH as its valence", "what_changes": "the surface", "here": "GaF₃(01-12) at its fivefold site"}], "method": {"slab": "The slab was cut from the crystal, at r²SCAN+rVV10's lattice, as a stoichiometric and nonpolar one whose ending the learned potential PET-MAD chose. Both its sides were relaxed in r²SCAN+rVV10 before its lowest atoms were held. For this record DFT relaxed all but the 56 held atoms of the slab's 192 (Ga₄₈F₁₄₄), in a periodic cell of 14.21 by 14.21 Å at 86° (2.01 nm²) that is 30 Å high.", "dft": "Plane-wave PAW DFT in our DFT code, with a cutoff of 570 eV (around which the plane waves fade out), the Γ point alone, Gaussian smearing of 0.02 eV and a dipole correction. Each gas is one molecule in a box, at the same cutoff. Structures were converged on r²SCAN+rVV10's own forces, to 0.03 eV/Å unless a doubt says otherwise, by our optimiser, in which a learned potential only chooses the next point. Each energy is then a single point with a search for lower electronic states, magnetic ones included. The values in HSE06-D3(BJ), rev-vdW-DF2, RPBE and ωB97M-V are such single points on r²SCAN+rVV10's structures, and not those methods' own minima or saddles. RPBE has no dispersion term, so can put a state that dispersion binds, as it does a large adsorbed molecule, far too high.", "search": "Each changed surface was searched with the potential PET-MAD-S 1.6, learned from r²SCAN without spin, with D3(BJ) added, in 432 to 480 relaxations from random starts, short hot dynamics, ligands placed anew and hops of anions. Only forms in which every ligand is whole and bonded to the reacting atom, and no other metal atom has moved by over 1.6 Å, were counted. Those counts include a deeper search, from new starts and with more moves of anions, for the surface with 2 OH on its Ga atom and 2 F fewer, the surface with 3 OH on its Ga atom and 3 F fewer and the surface without its Ga atom and 3 F. The vacancy was also searched without the limit on moves. More starts were then made from these states' forms and their relatives' (with other ligands, or more or fewer, on this slab or a like one), and most were first relaxed and ranked with a second learned potential. Such a start led DFT to the given form of [the surface without its Ga atom and 3 F, with its other metal atoms free to change sites]. This record's counts and times leave out that ranking, and the starts that weren't kept. Molecules' shapes and spins were searched with the learned potential OrbMol-v2. DFT relaxed the lowest one or few of each, and its own lowest is given. A lower form may exist.", "crystal": "The bulk crystal is GaF₃ in the space group R-3c, relaxed in r²SCAN+rVV10, with a 5×5×5 mesh of k-points."}, "known_errors": ["This sort missed our check against the temperatures at which chlorosilanes and TiCl₄ begin to etch fluoride powders, which tests only an order. Over 17 cases, the energy of an atom's whole removal from one flat face in r²SCAN+rVV10 put 28 of 38 like pairs (74%) in the measured order, where the mark was 75% and chance gives 50%. Those cases rest on seven slabs, and no other ligand or sort of surface was tested.", "A search with twice the effort and another seed led DFT to a form of one of the changed surfaces over 0.1 eV lower in 11 of 46 repeated cases (by up to 1.33 eV). Those repeats were made without any deeper search. On halides, slabs with 1.5 to 2.1 times the atoms changed 12 cases' energies by 0.076 eV on average (2.1% of their mean size), and by at most 0.22. VASP, on the same structures and where it found the same total moments, changed 26 cases' energies by 0.035 eV on average (1.3% of their mean size), and by at most 0.18. A finer k-mesh changed 24 cases' energies by 0.007 eV on average (0.2% of their mean size), and by at most 0.08.", "With two or more ligands on the atom, one search alone can miss a far lower form. ", "Molecules and crystals passed our check of the changes between like cases, against measured or tabulated enthalpies, which include the vibrations that these energies lack. r²SCAN+rVV10's mean errors, with their shares of the enthalpies' mean size, were 0.17 eV (5%) for 19 sublimations of halides, 0.10 eV (9%) for 13 gaseous dimers and adducts, 0.31 eV (33%) for 9 gas reactions that each exchange two to four F for Cl (half of it from InF₃ alone) and 0.33 eV (35%) for 4 reactions that form gaseous acetylacetonates. In the first two groups its values mostly lie above the enthalpies. On r²SCAN+rVV10's structures the four shares were 4, 8, 50 and 52% in HSE06-D3(BJ); 11, 10, 39 and 46% in rev-vdW-DF2; 43, 42, 41 and 53% in RPBE; 4, 5, 35 and 24% in ωB97M-V.", "Energies are electronic ones, extrapolated to no smearing, with no zero-point, thermal or entropy terms and no spin–orbit coupling. They hold for this slab and coverage, and the slab's size wasn't varied for this case.", "These are differences between minima. No barrier was calculated, nor any decomposition of the ligands, and each gas is the one written molecule, though some would condense or form larger ones."], "values": [{"quantity": "energy to take up the last ligand from its acid", "definition": "[the surface with 2 OH on its Ga atom and 2 F fewer] + H₂O → [the surface with 3 OH on its Ga atom and 3 F fewer] + HF", "eV": {"r²SCAN+rVV10": 0.09, "HSE06-D3(BJ)": 0.06, "rev-vdW-DF2": 0.05, "RPBE": 0.28, "ωB97M-V": 0.05}, "agreement": "The 4 methods with dispersion agree on the sign, and span 0.04 eV. RPBE, without dispersion, has the same sign as r²SCAN+rVV10."}, {"quantity": "energy for the atom to leave with its ligands", "definition": "[the surface with 3 OH on its Ga atom and 3 F fewer] → [the surface without its Ga atom and 3 F] + Ga(OH)₃", "eV": {"r²SCAN+rVV10": 5.65, "HSE06-D3(BJ)": 5.18, "rev-vdW-DF2": 4.69, "RPBE": 2.82, "ωB97M-V": 5.51}, "agreement": "The 4 methods with dispersion agree on the sign, and span 0.96 eV, or 17% of r²SCAN+rVV10's value. RPBE, without dispersion, has the same sign as r²SCAN+rVV10."}, {"quantity": "energy for the atom to leave as its plain halide", "definition": "[the starting surface] → [the surface without its Ga atom and 3 F] + GaF₃", "eV": {"r²SCAN+rVV10": 4.76, "HSE06-D3(BJ)": 4.23, "rev-vdW-DF2": 3.73, "RPBE": 2.28, "ωB97M-V": 4.55}, "agreement": "The 4 methods with dispersion agree on the sign, and span 1.03 eV, or 22% of r²SCAN+rVV10's value. RPBE, without dispersion, has the same sign as r²SCAN+rVV10."}, {"quantity": "energy of the whole removal from this site", "definition": "[the starting surface] + 3 H₂O → [the surface without its Ga atom and 3 F] + Ga(OH)₃ + 3 HF", "eV": {"r²SCAN+rVV10": 5.44, "HSE06-D3(BJ)": 4.84, "rev-vdW-DF2": 4.35, "RPBE": 3.0, "ωB97M-V": 5.19}, "agreement": "The 4 methods with dispersion agree on the sign, and span 1.09 eV, or 20% of r²SCAN+rVV10's value. RPBE, without dispersion, has the same sign as r²SCAN+rVV10."}, {"quantity": "energy of the vacancy's healing", "definition": "[the surface without its Ga atom and 3 F] → [the surface without its Ga atom and 3 F, with its other metal atoms free to change sites]", "eV": {"r²SCAN+rVV10": -1.06, "HSE06-D3(BJ)": -1.05, "rev-vdW-DF2": -1.06, "RPBE": -1.36, "ωB97M-V": -1.1}, "agreement": "The 4 methods with dispersion agree on the sign, and span 0.05 eV, or 5% of r²SCAN+rVV10's value. RPBE, without dispersion, has the same sign as r²SCAN+rVV10."}, {"quantity": "energy of the whole removal from the bulk crystal", "definition": "[one Ga atom's share of the bulk crystal] + 3 H₂O → Ga(OH)₃ + 3 HF", "eV": {"r²SCAN+rVV10": 3.61, "HSE06-D3(BJ)": 3.14, "rev-vdW-DF2": 2.83, "RPBE": 1.86, "ωB97M-V": 3.4}, "agreement": "The 4 methods with dispersion agree on the sign, and span 0.78 eV, or 22% of r²SCAN+rVV10's value. RPBE, without dispersion, has the same sign as r²SCAN+rVV10."}], "notes": ["With 3 OH, 1 OH lies under the surface, and no way there was calculated. So that state's energy isn't that of binding on top.", "The energies of leaving and removal are to the vacancy at the atom's own site. Adding the energy of healing gives them once its neighbours have moved."], "states": {"about": "All of these are r²SCAN+rVV10's, unless a key names another method. An atom's number is its place in the cell, and a bonded neighbour is any atom within about 1.3 times the sum of the covalent radii. A slab's gap and edges are those of the whole thin slab at its k-points, surface states and underside included, so they aren't the material's own. Where a molecule has no bound empty level, its LUMO is a state of its box. The dipole is the whole cell's, and is positive where its positive end is on top. Numbers differ from state to state. Positions are those of the reacting atom, its ligands and their bonded neighbours, or of the atoms around a vacancy, with the vacuum along +z.", "each": [{"state": "the starting surface", "formula": "Ga₄₈F₁₄₄", "bonded_neighbours_Å": {"Ga44": "F173 1.83, F96 1.84, F172 1.84, F171 1.85, F175 1.85"}, "bonds_that_tie_it_to_the_surface_Å": {"Ga44": [1.83, 1.84, 1.84, 1.85, 1.85]}, "bader_charges_e": {"Ga44": 2.23}, "gap_eV": {"r²SCAN+rVV10": 4.49, "HSE06-D3(BJ)": 6.03}, "band_edges_from_the_vacuum_eV": {"r²SCAN+rVV10": {"highest_filled": -10.25, "lowest_empty": -5.76}, "HSE06-D3(BJ)": {"highest_filled": -11.43, "lowest_empty": -5.4}}, "dipole_e_Å": 0.0, "positions_Å": "Ga44 1.17 7.77 14.68; F96 -0.48 7.32 15.37; F171 2.97 8.10 14.45; F172 1.01 9.45 15.44; F173 0.60 8.18 12.99; F175 1.55 5.98 14.48"}, {"state": "the surface with 2 OH on its Ga atom and 2 F fewer", "formula": "Ga₄₈H₂O₂F₁₄₂", "other_starts_relaxed_by_dft_lie_higher_by_eV": [0.1, 0.11, 0.32], "bonded_neighbours_Å": {"Ga44": "F171 1.84, F170 1.88, F173 1.91, O193 1.87, O191 1.87"}, "bonds_that_tie_it_to_the_surface_Å": {"Ga44": [1.84, 1.88, 1.91]}, "ligands'_bonds_to_metal_atoms_Å": ["OH: O191–Ga44 1.87, O191–Ga48 1.91", "OH: O193–Ga15 1.92, O193–Ga44 1.87"], "rise_from_its_starting_place_Å": 0.04, "bader_charges_e": {"Ga44": 2.15, "O191": -1.25, "O193": -1.28, "sum over the ligands": -1.24}, "gap_eV": {"r²SCAN+rVV10": 4.39, "HSE06-D3(BJ)": 5.89}, "dipole_e_Å": 0.32}, {"state": "the surface with 3 OH on its Ga atom and 3 F fewer", "formula": "Ga₄₈H₃O₃F₁₄₁", "other_starts_relaxed_by_dft_lie_higher_by_eV": [0.08, 0.18, 0.32], "bonded_neighbours_Å": {"Ga44": "O192 1.85, O190 1.88, O194 1.89, F170 1.88, F172 1.91"}, "bonds_that_tie_it_to_the_surface_Å": {"Ga44": [1.88, 1.91]}, "ligands'_bonds_to_metal_atoms_Å": ["OH: O190–Ga15 1.91, O190–Ga44 1.88", "OH: O192–Ga40 1.90, O192–Ga44 1.85", "OH: O194–Ga44 1.89, O194–Ga48 1.91"], "rise_from_its_starting_place_Å": 0.02, "bader_charges_e": {"Ga44": 2.12, "O190": -1.28, "O192": -1.26, "O194": -1.25, "sum over the ligands": -1.88}, "gap_eV": {"r²SCAN+rVV10": 4.4, "HSE06-D3(BJ)": 5.87}, "band_edges_from_the_vacuum_eV": {"r²SCAN+rVV10": {"highest_filled": -9.87, "lowest_empty": -5.47}, "HSE06-D3(BJ)": {"highest_filled": -10.98, "lowest_empty": -5.11}}, "dipole_e_Å": 0.34, "positions_Å": "Ga15 -2.27 7.71 15.17; Ga40 0.95 7.58 11.26; Ga44 1.14 7.80 14.70; Ga48 1.49 11.30 15.12; F170 2.99 8.07 14.44; F172 1.58 5.97 14.41; O190 -0.45 7.26 15.56; H191 -0.34 6.42 16.06; O192 0.57 8.25 13.00; H193 -0.16 8.88 13.01; O194 1.06 9.49 15.55; H195 0.72 9.47 16.46"}, {"state": "H₂O", "formula": "H₂O", "bonded_neighbours_Å": {"H1": "O2 0.96"}, "bader_charges_e": {"H1": 0.57, "O2": -1.14}}, {"state": "HF", "formula": "HF", "bonded_neighbours_Å": {"H1": "F2 0.92"}, "bader_charges_e": {"H1": 0.72, "F2": -0.72}}, {"state": "the surface without its Ga atom and 3 F", "formula": "Ga₄₇F₁₄₁", "other_starts_relaxed_by_dft_lie_higher_by_eV": [0.08, 0.1, 0.12, 0.19], "bonded_neighbours_Å": {"F170": "Ga40 1.77", "F172": "Ga44 1.72", "F95": "Ga15 1.73", "Ga47": "F180 1.72, F158 1.84, F173 1.89, F166 1.92, F76 1.93", "Ga44": "F172 1.72, F168 1.85, F169 1.89, F98 1.91, F171 1.92", "Ga45": "F179 1.72, F140 1.83, F127 1.86, F148 1.94, F167 1.97", "Ga31": "F174 1.86, F138 1.87, F141 1.90, F139 1.91, F137 1.92, F140 1.94"}, "gap_eV": {"r²SCAN+rVV10": 4.33, "HSE06-D3(BJ)": 5.87}, "dipole_e_Å": 0.64, "positions_Å": "Ga31 8.52 7.81 14.83; Ga44 1.09 4.17 14.93; Ga45 5.00 7.67 15.12; Ga47 1.45 11.27 14.92; F95 12.64 7.85 16.36; F170 0.66 8.26 12.97; F172 1.39 5.84 15.25"}, {"state": "Ga(OH)₃", "formula": "GaH₃O₃", "other_starts_relaxed_by_dft_lie_higher_by_eV": [0.06], "bonded_neighbours_Å": {"Ga1": "O4 1.77, O2 1.77, O6 1.77"}, "bader_charges_e": {"Ga1": 1.87, "O2": -1.2, "O4": -1.2, "O6": -1.2}, "homo_lumo_gap_eV": {"r²SCAN+rVV10": 5.98, "HSE06-D3(BJ)": 7.01}, "positions_Å": "Ga1 8.00 7.70 8.32; O2 7.75 6.67 6.91; H3 8.00 7.10 6.09; O4 8.66 9.32 8.13; H5 8.75 9.79 8.96; O6 7.59 7.10 9.93; H7 7.23 6.21 9.92"}, {"state": "GaF₃", "formula": "GaF₃", "bonded_neighbours_Å": {"Ga1": "F4 1.72, F2 1.72, F3 1.72"}, "bader_charges_e": {"Ga1": 2.07, "F4": -0.69}}, {"state": "the surface without its Ga atom and 3 F, with its other metal atoms free to change sites", "formula": "Ga₄₇F₁₄₁", "other_starts_relaxed_by_dft_lie_higher_by_eV": [0.74, 0.94, 0.95, 1.15, 1.26], "bonded_neighbours_Å": {"F172": "Ga45 1.95, Ga44 1.96", "Ga45": "F95 1.85, F170 1.86, F169 1.90, F172 1.95, F97 1.98, F96 1.99", "F169": "Ga45 1.90, Ga47 1.97", "F170": "Ga45 1.86, Ga40 1.89", "F95": "Ga45 1.85, Ga15 1.92", "Ga15": "F174 1.71, F179 1.89, F99 1.90, F177 1.91, F95 1.92", "Ga31": "F139 1.72, F138 1.84, F137 1.90, F166 1.91, F127 2.01", "Ga16": "F102 1.85, F101 1.87, F100 1.89, F177 1.90, F99 1.91, F98 1.93"}, "gap_eV": {"r²SCAN+rVV10": 4.44, "HSE06-D3(BJ)": 5.98}, "dipole_e_Å": 0.3}]}, "run_times": ["r²SCAN+rVV10 relaxation in our DFT code, with the learned potential PET-MAD choosing the steps, 20 runs (188 to 195 atoms): 59 to 362 s each on 16 vCPUs (AMD EPYC, AMD EPYC 9755, Intel Xeon).", "r²SCAN+rVV10 single point in our DFT code, with a search for lower electronic states, 20 runs (188 to 195 atoms): 98 to 271 s each on 16 vCPUs (AMD EPYC, AMD EPYC 9755, Intel Xeon, Intel Xeon 6975P-C).", "search for low forms with the learned potential PET-MAD and D3(BJ), 9 runs (188 to 195 atoms): 1,999 to 4,859 s each on 16 vCPUs (AMD EPYC, Intel Xeon).", "search for low forms with the learned potential PET-MAD and D3(BJ) (192 atoms): 2,441 s on 32 vCPUs (Intel Xeon).", "rev-vdW-DF2 single point in our DFT code, with a search for lower electronic states, 5 runs (188 to 195 atoms): 71 to 220 s each on 16 vCPUs (AMD EPYC, AMD EPYC 9755, Intel Xeon).", "RPBE single point in our DFT code, with a search for lower electronic states, 5 runs (188 to 195 atoms): 50 to 278 s each on 16 vCPUs (AMD EPYC, AMD EPYC 9755, Intel Xeon, Intel Xeon 6975P-C).", "HSE06-D3(BJ) single point in our DFT code, with a search for lower electronic states, 2 runs (188 to 192 atoms): 20 to 21 s each on one H200.", "ωB97M-V single point in our DFT code, with a search for lower electronic states (192 atoms): 58 s on one H200.", "HSE06-D3(BJ) single point in our DFT code, with a search for lower electronic states, 3 runs (188 to 195 atoms): 21 to 31 s each on one H100.", "ωB97M-V single point in our DFT code, with a search for lower electronic states, 4 runs (188 to 195 atoms): 59 to 74 s each on one H100.", "search for a molecule's low forms with the learned potential OrbMol-v2, 4 runs (2 to 7 atoms): 8 to 18 s each on 8 vCPUs (AMD EPYC).", "r²SCAN+rVV10 relaxation of a molecule in our DFT code, with the learned potential OrbMol-v2 choosing the steps, 5 runs (2 to 7 atoms): 12 to 30 s each on 16 vCPUs (AMD EPYC).", "r²SCAN+rVV10 single point of a molecule in our DFT code, with a search for lower electronic states, 5 runs (2 to 7 atoms): 29 to 194 s each on 8 vCPUs (AMD EPYC, Intel Xeon).", "rev-vdW-DF2 single point of a molecule in our DFT code, with a search for lower electronic states, 4 runs (2 to 7 atoms): 18 to 132 s each on 8 vCPUs (AMD EPYC, Intel Xeon).", "RPBE single point of a molecule in our DFT code, with a search for lower electronic states, 4 runs (2 to 7 atoms): 9 to 86 s each on 8 vCPUs (AMD EPYC, Intel Xeon).", "HSE06-D3(BJ) single point of a molecule in our DFT code, with a search for lower electronic states, 4 runs (2 to 7 atoms): 19 to 172 s each on 8 vCPUs (AMD EPYC, Intel Xeon).", "ωB97M-V single point of a molecule in our DFT code, with a search for lower electronic states, 4 runs (2 to 7 atoms): 61 to 415 s each on 8 vCPUs (AMD EPYC, Intel Xeon).", "r²SCAN+rVV10 single point of the bulk crystal in our DFT code, with a search for lower electronic states (8 atoms): 5 s on 16 vCPUs (AMD EPYC).", "rev-vdW-DF2 single point of the bulk crystal in our DFT code, with a search for lower electronic states (8 atoms): 5 s on 16 vCPUs (AMD EPYC).", "RPBE single point of the bulk crystal in our DFT code, with a search for lower electronic states (8 atoms): 4 s on 16 vCPUs (AMD EPYC).", "HSE06-D3(BJ) single point of the bulk crystal in our DFT code, with a search for lower electronic states (8 atoms): 56 s on 16 vCPUs (AMD EPYC).", "ωB97M-V single point of the bulk crystal in our DFT code, with a search for lower electronic states (8 atoms): 18 s on one H200."]}